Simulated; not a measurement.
{"formula": "Cs2NaMoF6", "space_group": "Fm-3m", "property": "effective masses", "method": {"name": "r²SCAN+U without spin–orbit coupling or phonons, as the bare bands' conductivity masses, averaged over each edge's carriers at 300 K", "program": "The DFT code and BoltzTraP2 26.3.1"}, "notes": ["The distance to the next band is the least at one k-point, among the states within 0.1 eV of the edge.", "A density-of-states mass is that of one band with both spins which would hold as many carriers.", "The moments are held in their order, which a real crystal may have lost at 300 K. Another order, even of nearly the same energy, can halve or double a heavy mass.", "These masses can depend strongly on the U, and with the same U two codes differed by a quarter in one of our tests. Real carriers in such a crystal may hop as small polarons, which are left out.", "The remaining notes are on the crystal's structure and ground state.", "The gap in r²SCAN+U may be too narrow, but a U on Mo or W can also open a gap in a crystal that is really a metal.", "r²SCAN+U can choose the wrong magnetic order, or give one to a crystal that really has none."], "caution": "Some of these results are doubtful; see the notes after them.", "values": {"electron_mass_mₑ": 9.0, "electron_density_of_states_mass_mₑ": 13, "effective_density_of_conduction_states_at_300_K_per_cm3": 1.1e+21, "conduction_bottom_at": "Γ", "distance_to_the_next_conduction_band_of_its_spin_eV": 0.0, "distance_to_the_conduction_bottom_of_the_other_spin_eV": 0.0, "hole_mass_mₑ": 17, "hole_density_of_states_mass_mₑ": 23, "effective_density_of_valence_states_at_300_K_per_cm3": 2.7e+21, "valence_top_at": "W", "distance_to_the_next_valence_band_of_its_spin_eV": 0.0, "distance_to_the_valence_top_of_the_other_spin_eV": 3.0}, "structure": {"cell": {"a": 8.847}, "sites": [["Cs", "8c", 0.25, 0.25, 0.25], ["Na", "4a", 0, 0, 0], ["Mo", "4b", 0.5, 0.5, 0.5], ["F", "24e", 0.2652, 0, 0]], "relaxed_in": "r²SCAN+U (U = 2.7 eV on Mo)", "starting_structure": "a calculated one from the Materials Project"}, "ground_state": {"method": "r²SCAN+U", "program": "dft", "energy_above_hull_meV_per_atom": 0, "magnetic_order": "ferromagnetic", "kind_of_order_is_decided_in_this_method": false}, "notes_on_the_results": {"notes": ["The conduction band comes within 0.02 eV of its bottom at X too.", "Three bands of one spin meet at the conduction bottom, to within 5 meV.", "The valence band comes within 0.02 eV of its top at X too.", "HSE06 puts the valence top at X, so the holes' masses may differ from these.", "The remaining notes are on the crystal's structure and ground state.", "The magnetic order is undecided, since the lowest states are too close to rank with confidence."], "on_the_method": {"known_error": "We have no test on magnets or on bands as narrow as its electrons' and holes', whose masses depend strongly on the functional and the U, and whose real carriers often hop as small polarons."}}, "run_times": {"this_property": ["r²SCAN+U single point with band energies, 3 runs (10 atoms, 6×6×6 k-mesh, spin-polarised): from 6 s (bands at 1 k-point) to 21 s (bands at 40 k-points) on 4 vCPUs (AMD EPYC), summing to 35 s.", "r²SCAN+U single point with band energies, 3 runs (10 atoms, 6×6×6 k-mesh, spin-polarised): from 11 s (bands at 109 k-points) to 18 s (bands at 320 k-points) on 16 vCPUs (AMD EPYC), summing to 44 s.", "BoltzTraP2, band interpolation and Boltzmann transport (10 atoms, 10 bands, 133 irreducible k-points): 9 s on 4 vCPUs (AMD EPYC).", "Together these used 15 vCPU-minutes."]}}